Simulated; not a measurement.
{"formula": "Zn5In2Te8", "space_group": "I-4m2", "property": "infrared spectrum", "method": {"name": "r²SCAN+rVV10, from the harmonic vibrations at Γ and the Born charges, with the response to a field in r²SCAN", "program": "dft", "known_error": "In our tests of r²SCAN on 200 measured infrared and Raman lines of 41 crystals, half of the frequencies were within 1.6% and nine in ten within 7%, soft ones worst, but no intensity was compared with a measurement."}, "notes": ["By symmetry, the optical modes are 6A1 + 3B1, seen in Raman spectra alone; 7B2 + 11E, seen in both Raman and infrared spectra; and 4A2, seen in neither.", "Only a few kinds of bond are examined in naming a mode's motion, so it may also stretch others.", "The lines are at their harmonic, transverse frequencies. Stability away from Γ wasn't calculated. Intensities are areas, averaged over directions and for a mole of the formula as it's written. A relative one has the largest as 100, and is null where symmetry forbids the line. Brackets give the direction of the field that is absorbed. Only the main shares of the kinetic energy are given.", "The values leave out spin–orbit coupling.", "The remaining notes are on the crystal's structure and ground state.", "Without spin–orbit coupling, a narrow gap in r²SCAN+rVV10 of a compound of Sb, Te, Hg or Tl can be too wide as well as too narrow.", "With spin–orbit coupling a gap in r²SCAN+rVV10 is usually too narrow, so it needn't be nearer the real one than the gap without."], "values": {"infrared_active_lines": 18, "strongest_line_cm-1": 154, "its_intensity_km_per_mol": 351, "total_intensity_km_per_mol": 2022, "highest_polar_longitudinal_frequency_cm-1": 215, "lines": [{"frequency_cm-1": 33, "symmetry": "E (⊥ c)", "relative_intensity": 0, "raman_active": true, "kinetic_energy": "Te 60%, In 26%"}, {"frequency_cm-1": 34, "symmetry": "A2", "relative_intensity": null, "raman_active": false, "kinetic_energy": "Te 68%, Zn 32%"}, {"frequency_cm-1": 40, "symmetry": "A1", "relative_intensity": null, "raman_active": true, "kinetic_energy": "Te 49%, In 39%"}, {"frequency_cm-1": 41, "symmetry": "B2 (∥ c)", "relative_intensity": 0, "raman_active": true, "kinetic_energy": "Te 71%, Zn 28%"}, {"frequency_cm-1": 44, "symmetry": "E (⊥ c)", "relative_intensity": 2, "raman_active": true, "kinetic_energy": "Te 66%, Zn 23%"}, {"frequency_cm-1": 45, "symmetry": "B1", "relative_intensity": null, "raman_active": true, "kinetic_energy": "Te 57%, Zn 43%"}, {"frequency_cm-1": 50, "symmetry": "E (⊥ c)", "relative_intensity": 0, "raman_active": true, "kinetic_energy": "Te 48%, In 27%, Zn 25%"}, {"frequency_cm-1": 55, "symmetry": "A2", "relative_intensity": null, "raman_active": false, "kinetic_energy": "Zn 50%, Te 50%"}, {"frequency_cm-1": 57, "symmetry": "B2 (∥ c)", "relative_intensity": 4, "raman_active": true, "kinetic_energy": "Te 59%, In 31%"}, {"frequency_cm-1": 62, "symmetry": "E (⊥ c)", "relative_intensity": 5, "raman_active": true, "kinetic_energy": "Te 60%, Zn 38%"}, {"frequency_cm-1": 115, "symmetry": "A1", "relative_intensity": null, "raman_active": true, "kinetic_energy": "Te 85%"}, {"frequency_cm-1": 132, "symmetry": "E (⊥ c)", "relative_intensity": 6, "raman_active": true, "kinetic_energy": "Te 84%"}, {"frequency_cm-1": 135, "symmetry": "A1", "relative_intensity": null, "raman_active": true, "kinetic_energy": "Te 95%"}, {"frequency_cm-1": 137, "symmetry": "B1", "relative_intensity": null, "raman_active": true, "kinetic_energy": "Te 99%"}, {"frequency_cm-1": 142, "symmetry": "B2 (∥ c)", "relative_intensity": 12, "raman_active": true, "kinetic_energy": "Te 76%, Zn 24%"}, {"frequency_cm-1": 145, "symmetry": "A1", "relative_intensity": null, "raman_active": true, "kinetic_energy": "Te 100%"}, {"frequency_cm-1": 146, "symmetry": "A2", "relative_intensity": null, "raman_active": false, "kinetic_energy": "Te 51%, Zn 49%", "motion": "stretches Zn–Te"}, {"frequency_cm-1": 148, "symmetry": "E (⊥ c)", "relative_intensity": 72, "raman_active": true, "kinetic_energy": "Zn 59%, Te 41%", "motion": "stretches Zn–Te"}, {"frequency_cm-1": 150, "symmetry": "B2 (∥ c)", "relative_intensity": 56, "raman_active": true, "kinetic_energy": "Zn 62%, Te 38%", "motion": "stretches Zn–Te"}, {"frequency_cm-1": 153, "symmetry": "B1", "relative_intensity": null, "raman_active": true, "kinetic_energy": "Zn 56%, Te 44%", "motion": "stretches Zn–Te"}, {"frequency_cm-1": 154, "symmetry": "E (⊥ c)", "relative_intensity": 100, "raman_active": true, "kinetic_energy": "Zn 58%, Te 41%", "motion": "stretches Zn–Te"}, {"frequency_cm-1": 156, "symmetry": "A1", "relative_intensity": null, "raman_active": true, "kinetic_energy": "Zn 62%, Te 35%", "motion": "stretches Zn–Te"}, {"frequency_cm-1": 158, "symmetry": "E (⊥ c)", "relative_intensity": 64, "raman_active": true, "kinetic_energy": "Te 49%, In 48%", "motion": "stretches In–Te"}, {"frequency_cm-1": 164, "symmetry": "B2 (∥ c)", "relative_intensity": 61, "raman_active": true, "kinetic_energy": "In 51%, Te 48%", "motion": "stretches In–Te"}, {"frequency_cm-1": 166, "symmetry": "A1", "relative_intensity": null, "raman_active": true, "kinetic_energy": "In 52%, Te 36%", "motion": "stretches In–Te"}, {"frequency_cm-1": 172, "symmetry": "E (⊥ c)", "relative_intensity": 53, "raman_active": true, "kinetic_energy": "Zn 73%, Te 23%", "motion": "stretches Zn–Te"}, {"frequency_cm-1": 181, "symmetry": "B2 (∥ c)", "relative_intensity": 29, "raman_active": true, "kinetic_energy": "Zn 73%, Te 24%", "motion": "stretches Zn–Te"}, {"frequency_cm-1": 190, "symmetry": "E (⊥ c)", "relative_intensity": 10, "raman_active": true, "kinetic_energy": "In 50%, Te 41%", "motion": "stretches In–Te"}, {"frequency_cm-1": 200, "symmetry": "A2", "relative_intensity": null, "raman_active": false, "kinetic_energy": "Zn 69%, Te 31%", "motion": "stretches Zn–Te"}, {"frequency_cm-1": 207, "symmetry": "E (⊥ c)", "relative_intensity": 75, "raman_active": true, "kinetic_energy": "Zn 66%, Te 22%", "motion": "stretches Zn–Te"}, {"frequency_cm-1": 210, "symmetry": "B2 (∥ c)", "relative_intensity": 28, "raman_active": true, "kinetic_energy": "Zn 80%, Te 19%", "motion": "stretches Zn–Te"}]}, "structure": {"cell": {"a": 8.651, "c": 12.271}, "sites": [["Zn", "2a", 0, 0, 0], ["Zn", "8h", 0.2364, 0.7364, 0.25], ["In", "4f", 0, 0.5, 0.0122], ["Te", "8i", 0.2212, 0, 0.6216], ["Te", "8i", 0.243, 0, 0.1309]], "relaxed_in": "r²SCAN+rVV10", "starting_structure": "a calculated one, made by putting other elements into a structure from the Materials Project or the Crystallography Open Database and relaxing it with the learned potential PET-OMat"}, "ground_state": {"method": "r²SCAN+rVV10", "program": "dft", "energy_above_hull_meV_per_atom": 10, "magnetic_order": "none"}, "notes_on_the_results": {"notes": ["The Born charges, as means over directions and each element's atoms, are 2.00 for Zn, 2.75 for In and −1.94 for Te. A line's dipole needn't follow from the mean Born charges, since their principal values run from −2.33 to −0.91 for Te."]}, "run_times": {"this_property": ["r²SCAN+rVV10 finite-difference Γ-point phonons with their ground state (15 atoms, 75 k-points): 3.5 min on 16 vCPUs (AMD EPYC).", "r²SCAN DFPT permittivity and Born charges with their ground state (15 atoms, 75 k-points, further k-points of its own for the field's response): 91 s on 16 vCPUs (AMD EPYC).", "Together these used 80 vCPU-minutes."]}}